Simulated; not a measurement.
{"formula": "Ca2Pt4InGe3", "space_group": "P-4m2", "property": "optical response and colour of a metal", "method": {"name": "r²SCAN", "program": "dft", "known_error": "In our tests on 21 metals, its reflectance near 633 nm missed the measured one by 4 percentage points in the median, but by 19 to 28 in copper, TiN and AuAl₂, and in an earlier test by 38 in VN."}, "notes": ["The spectrum is that of independent particles, without local fields or spin–orbit coupling. The free electrons' damping isn't calculated, but taken as 0.1 eV. The transitions between bands are smeared by 0.1 eV, and their lifetimes, which would smooth peaks and dips, are left out.", "A reflectance is a flat surface's at normal incidence, and the colour is that of its mirror reflection in daylight. They and ε are means over polarisations. The film is free-standing and has that mean ε, and the sunlight is AM1.5G. The sphere is far smaller than the wavelength, and a value for a range is a mean over photon energy. The dip is the lowest clear local minimum from 390 to 750 nm, and its place is only rough.", "The lowest plasmon is taken as the first energy at which ε₁ rises through zero with an ε₂ under 2, or under 5 if that zero is sharp. The strongest peak of energy loss can lie far higher. Over 8 eV ε₁ often grazes zero, so the plasmon can be many eV wide, and another zero could have counted. Its energy hasn't been tested against measurement."], "values": {"unscreened_plasma_energy_of_free_electrons_eV": 4.64, "least_unscreened_plasma_energy_over_polarisations_eV": 3.08, "polarisation_of_plasmon_and_onset": "across c", "lowest_plasmon_eV": 14.17, "interband_onset_eV": null, "reflectance_percent": {"450 nm": 46, "550 nm": 61, "633 nm": 64, "650 nm": 63}, "permittivity_at_633_nm": {"ε1": -9.6, "ε2": 15}, "dip_in_reflectance": {"wavelength_nm": 390, "reflectance_percent": 31}, "interband_ε2": {"0.5 eV": 82, "0.75 eV": 56, "1 eV": 36, "1.25 eV": 22, "1.5 eV": 18, "2 eV": 14, "3 eV": 5.9, "5 eV": 6.5}, "plasmonic_quality_−ε1/ε2_at_633_nm": 0.64, "colour_CIELAB": {"L*": 82, "a*": -3, "b*": 14, "C*": 14}, "sunlight_absorbed_by_an_opaque_piece_percent": 36, "daylight_through_a_10_nm_film_percent": 37, "width_of_hyperbolic_range_eV": 0.0, "absorption_of_a_small_sphere_in_water_um2_per_um3": {"400 to 700 nm": 29, "700 to 1350 nm": 5.8}, "mean_interband_ε2_from_800_to_2500_nm": 40}, "structure": {"cell": {"a": 4.275, "c": 10.655}, "sites": [["Ca", "2g", 0, 0.5, 0.2421], ["Pt", "1a", 0, 0, 0], ["Pt", "1b", 0.5, 0.5, 0], ["Pt", "2g", 0, 0.5, 0.6472], ["In", "1c", 0.5, 0.5, 0.5], ["Ge", "1d", 0, 0, 0.5], ["Ge", "2g", 0, 0.5, 0.874]], "relaxed_in": "r²SCAN", "starting_structure": "a calculated one from the Alexandria database"}, "ground_state": {"method": "r²SCAN", "program": "dft", "energy_above_hull_meV_per_atom": 29, "magnetic_order": "none"}, "notes_on_the_results": {"notes": ["The free electrons' plasma energy is 4.64 eV (5.2 across c and 3.1 along c). The plasmon is given for light polarised across c, where the crystal conducts best. That polarisation's ε₁ first rises through zero at 2.91 eV, but with an ε₂ of 7.2 that is too damped to count as a plasmon. The lowest zero that is sharp, or has little loss, is the plasmon at 14.17 eV. By axis, the lowest plasmons are: none under 8 eV (a zero at 2.91 eV is too damped) across c and 3.06 eV (a zero at 0.24 eV is too damped) along c.", "Up to 8 eV, the mean ε₂ of the transitions between bands has a local peak of 7.7 at 4.0 eV. For light polarised across c, the ε₂ of the transitions between bands is already over 1 at 0.3 eV, the lowest energy that is looked at, so no onset is given. A clear window, in which it stays under 1 just above the plasmon, is looked for only where the plasmon lies under 5 eV.", "At 633 nm, by axis, ε is −6.3 + 15i across c and −16 + 15i along c. Depending on the polarisation, it reflects 59% across c and 74% along c, a contrast of 15 points.", "Between 0.5 and 5 eV, a small sphere of it in water absorbs with its most prominent peak at 2.84 eV, where its cross-section for each volume is 51 μm² per μm³ and ε is −3.0 + 3.6i for the polarisation that absorbs most. The sphere's plasmon needs ε₁ near −3.5 and a small ε₂.", "From 5.35 eV to 6.40 eV, ε₁ is negative for one polarisation and positive for another, and that is the widest of several such stretches. But to count as hyperbolic it has to be larger in size than ε₂ in both, and no such range is 0.05 eV wide. Within that stretch it comes nearest at 5.60 eV, where ε is 1.1 + 6.2i across c and −1.2 + 7.0i along c."]}, "run_times": {"this_property": ["r²SCAN single point with independent-particle optics (10 atoms, 294 k-points, 147-point k-mesh for the optics, 165 bands, k·p interpolation between the k-points): 2.1 min on 4 vCPUs (AMD EPYC)."]}}